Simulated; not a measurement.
{"formula": "Ti6InGa", "space_group": "Pm-3", "property": "plasma frequency and Fermi velocity", "method": {"name": "r²SCAN", "program": "The DFT code and BoltzTraP2 26.3.1", "known_error": "In our tests on 28 metals, its plasma frequencies missed the measured ones by 13% in the median and were mostly too high, most of all in the magnets Fe and FeSn, at 1.7 and 2.6 times the measured."}, "notes": ["BoltzTraP2 interpolated the bands from 325 irreducible k-points. The sums over the Fermi surface are at 300 K, without spin–orbit coupling, averaged over magnetic domains. The plasma frequency is Drude's, unscreened. All electrons are taken to have one mean free path λ, which isn't calculated. Correlations that make electrons heavier are left out.", "These are the figures of the magnetic order that is given, and can change much with that order.", "The remaining notes are on the crystal's structure and ground state.", "r²SCAN can give a metal moments that are too large, or that the real one lacks, and can choose the wrong order."], "values": {"plasma_frequency_eV": 2.07, "rms_fermi_velocity_1e5_m_per_s": 1.59, "resistivity_times_mean_free_path_1e-16_ohm_m2": 20.6}, "structure": {"cell": {"a": 5.158}, "sites": [["Ti", "6f", 0.2546, 0, 0.5], ["In", "1a", 0, 0, 0], ["Ga", "1b", 0.5, 0.5, 0.5]], "relaxed_in": "r²SCAN", "starting_structure": "a calculated one from the Open Quantum Materials Database"}, "ground_state": {"method": "r²SCAN", "program": "dft", "energy_above_hull_meV_per_atom": 28, "magnetic_order": "antiferromagnetic"}, "notes_on_the_results": {"notes": ["On their own k-mesh, these sums have 1.11 states per eV and atom at the Fermi level."]}, "run_times": {"this_property": ["r²SCAN single point with band energies, 5 runs (16 atoms, 432 k-points, spin-polarised): from 47 s (bands at 63 k-points) to 83 s (bands at 320 k-points) on 16 vCPUs (AMD EPYC), summing to 5.5 min.", "BoltzTraP2, band interpolation and Boltzmann transport, 3 runs (16 atoms, 34 bands): from 6 s (142 irreducible k-points) to 7 s (63 irreducible k-points) on 4 vCPUs (AMD EPYC), summing to 19 s.", "Together these used 90 vCPU-minutes."]}}